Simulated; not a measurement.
{"formula": "Lu2Mo3O12", "space_group": "Pbcn", "property": "Bader charges", "method": {"name": "r²SCAN, with Bader's analysis of the density", "program": "our DFT code", "known_error": "In our tests on over 100 crystals, our DFT code's and VASP's mean charges of an element differed by 0.01 e in the median, and by about 0.3 e at most, in perchlorates, where our DFT code's match a calculation with all the electrons."}, "notes": ["A Bader charge is not an oxidation state: in a salt it's usually smaller, and in an alloy it also counts how the atoms share the space.", "Our own script averages the atoms' charges, and gives any maximum of the density on a bond between two like atoms of a non-metal or metalloid to those atoms.", "The remaining notes are on the crystal's structure and ground state.", "In a wide-gap oxide of Ti, V, Nb, Ta, Mo or W, the gap in r²SCAN is typically 0 to 15% below the measured edge of absorption, by our tests."], "structure": {"cell": {"a": 13.753, "b": 9.877, "c": 9.982}, "sites": [["Lu", "8d", 0.1183, 0.2492, 0.0338], ["Mo", "4c", 0, 0.974, 0.25], ["Mo", "8d", 0.1439, 0.3939, 0.383], ["O", "8d", 0.0312, 0.3221, 0.4268], ["O", "8d", 0.0602, 0.1286, 0.8682], ["O", "8d", 0.0858, 0.0778, 0.1684], ["O", "8d", 0.1399, 0.4298, 0.9102], ["O", "8d", 0.1668, 0.3616, 0.2122], ["O", "8d", 0.2364, 0.3216, 0.4826]], "relaxed_in": "r²SCAN", "starting_structure": "a calculated one from the Materials Project"}, "values": {"mean_charges_e": {"Lu": 2.32, "Mo": 2.78, "O": -1.08}, "mean_basin_volumes_Å3": {"Lu": 12.1, "Mo": 11.5, "O": 19.3}}, "ground_state": {"method": "r²SCAN", "program": "our DFT code", "energy_above_hull_meV_per_atom": 0, "magnetic_order": "none"}, "notes_on_the_results": {"notes": ["The basins leave out 14% of the cell, where the density is under 0.001 electrons per bohr³."]}, "run_times": {"this_property": ["Our DFT code, r²SCAN single point with Bader charges (68 atoms, 36 k-points): 69 s on 16 vCPUs (AMD EPYC)."]}}